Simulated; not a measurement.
{"formula": "BaZr(PO4)2", "space_group": "C2/m", "property": "shifts of the vibrations at Γ with pressure", "method": {"name": "harmonic modes at Γ, from force constants by perturbation theory in r²SCAN, in cells with 2% less and more volume, with the shape and atoms relaxed", "program": "Our DFT code, with our own scripts for the modes and their slopes", "known_error": "In our tests on 14 insulators without moments, half of 62 measured slopes, all under 10 cm⁻¹ per GPa, were met within 0.4, and nine in ten within 1.1."}, "notes": ["A Grüneisen parameter is −d ln ν/d ln V, and a slope is that times the frequency over the bulk modulus, both at zero pressure and 0 K.", "Under 50 cm⁻¹ neither a Grüneisen parameter nor a slope counts as a value, since a small error in the forces can change them much.", "In our tests, two codes' Grüneisen parameters differed by up to 0.15 for lines above 170 cm⁻¹, and mostly by up to 0.4 for those from 90 to 150, and none under 90 was compared. For a line near 90 cm⁻¹ that pressure softens fast, they were −5.9 and −4.4.", "Polar modes are taken at their transverse frequencies.", "The cell's angles change too, so the axes' changes needn't add up to the volume's.", "Wavevectors q are in the reciprocal axes of the conventional cell.", "The remaining notes are on the crystal's structure and ground state.", "The gap in r²SCAN is typically 20 to 30% too narrow, by our tests."], "caution": "Some of these results are doubtful; see the notes after them.", "structure": {"cell": {"a": 8.564, "b": 5.334, "c": 7.911, "beta": 93.41}, "sites": [["Ba", "2a", 0, 0, 0], ["Zr", "2c", 0, 0, 0.5], ["P", "4i", 0.3638, 0, 0.7209], ["O", "4i", 0.2287, 0, 0.5846], ["O", "4i", 0.3125, 0, 0.9003], ["O", "8j", 0.0351, 0.2645, 0.3093]], "relaxed_in": "r²SCAN", "starting_structure": "a calculated one from the Materials Project"}, "values": {"highest_mode_slope_cm-1_per_GPa": 4.0, "highest_mode_gruneisen_parameter": 0.18, "least_gruneisen_parameter_of_modes_from_50_cm-1": -3.1, "modes": [{"frequency_cm-1": 43, "symmetry": "Au", "allowed_in": "infrared", "gruneisen_parameter": null, "slope_cm-1_per_GPa": null, "kinetic_energy_and_motion": "Ba 51%, O 37%"}, {"frequency_cm-1": 60, "symmetry": "Bu", "allowed_in": "infrared", "gruneisen_parameter": 3.6, "slope_cm-1_per_GPa": 4.1, "kinetic_energy_and_motion": "Ba 66%"}, {"frequency_cm-1": 94, "symmetry": "Bg", "allowed_in": "Raman", "gruneisen_parameter": 1.9, "slope_cm-1_per_GPa": 3.5, "kinetic_energy_and_motion": "O 99%; turns PO₄ groups"}, {"frequency_cm-1": 96, "symmetry": "Au", "allowed_in": "infrared", "gruneisen_parameter": -3.1, "slope_cm-1_per_GPa": -5.6, "kinetic_energy_and_motion": "O 70%, Zr 16%; turns PO₄ groups"}, {"frequency_cm-1": 116, "symmetry": "Bu", "allowed_in": "infrared", "gruneisen_parameter": 2.5, "slope_cm-1_per_GPa": 5.5, "kinetic_energy_and_motion": "O 56%, Ba 35%"}, {"frequency_cm-1": 134, "symmetry": "Ag", "allowed_in": "Raman", "gruneisen_parameter": 2.2, "slope_cm-1_per_GPa": 5.7, "kinetic_energy_and_motion": "O 82%, P 18%"}, {"frequency_cm-1": 162, "symmetry": "Bu", "allowed_in": "infrared", "gruneisen_parameter": 3.0, "slope_cm-1_per_GPa": 9.1, "kinetic_energy_and_motion": "O 54%, Ba 32%"}, {"frequency_cm-1": 169, "symmetry": "Bg", "allowed_in": "Raman", "gruneisen_parameter": 3.7, "slope_cm-1_per_GPa": 11.7, "kinetic_energy_and_motion": "O 81%, P 19%; shifts PO₄ groups"}, {"frequency_cm-1": 187, "symmetry": "Au", "allowed_in": "infrared", "gruneisen_parameter": 0.65, "slope_cm-1_per_GPa": 2.3, "kinetic_energy_and_motion": "O 95%; turns PO₄ groups"}, {"frequency_cm-1": 206, "symmetry": "Ag", "allowed_in": "Raman", "gruneisen_parameter": 0.65, "slope_cm-1_per_GPa": 2.5, "kinetic_energy_and_motion": "O 74%, P 26%; shifts PO₄ groups"}, {"frequency_cm-1": 235, "symmetry": "Bg", "allowed_in": "Raman", "gruneisen_parameter": 1.54, "slope_cm-1_per_GPa": 6.9, "kinetic_energy_and_motion": "O 94%; turns PO₄ groups"}, {"frequency_cm-1": 245, "symmetry": "Bu", "allowed_in": "infrared", "gruneisen_parameter": 0.02, "slope_cm-1_per_GPa": 0.1, "kinetic_energy_and_motion": "Zr 62%, O 32%"}, {"frequency_cm-1": 255, "symmetry": "Au", "allowed_in": "infrared", "gruneisen_parameter": 0.79, "slope_cm-1_per_GPa": 3.8, "kinetic_energy_and_motion": "Zr 49%, O 48%"}, {"frequency_cm-1": 334, "symmetry": "Ag", "allowed_in": "Raman", "gruneisen_parameter": 1.67, "slope_cm-1_per_GPa": 10.6, "kinetic_energy_and_motion": "O 78%, P 22%"}, {"frequency_cm-1": 359, "symmetry": "Bu", "allowed_in": "infrared", "gruneisen_parameter": 0.78, "slope_cm-1_per_GPa": 5.3, "kinetic_energy_and_motion": "Zr 59%, O 36%"}, {"frequency_cm-1": 391, "symmetry": "Bu", "allowed_in": "infrared", "gruneisen_parameter": 0.3, "slope_cm-1_per_GPa": 2.3, "kinetic_energy_and_motion": "O 98%; bends PO₄ groups"}, {"frequency_cm-1": 410, "symmetry": "Ag", "allowed_in": "Raman", "gruneisen_parameter": 0.37, "slope_cm-1_per_GPa": 2.9, "kinetic_energy_and_motion": "O 100%; bends PO₄ groups"}, {"frequency_cm-1": 416, "symmetry": "Au", "allowed_in": "infrared", "gruneisen_parameter": 0.84, "slope_cm-1_per_GPa": 6.6, "kinetic_energy_and_motion": "O 97%; bends PO₄ groups"}, {"frequency_cm-1": 448, "symmetry": "Bg", "allowed_in": "Raman", "gruneisen_parameter": 0.79, "slope_cm-1_per_GPa": 6.7, "kinetic_energy_and_motion": "O 100%; bends PO₄ groups"}, {"frequency_cm-1": 523, "symmetry": "Bu", "allowed_in": "infrared", "gruneisen_parameter": 0.08, "slope_cm-1_per_GPa": 0.8, "kinetic_energy_and_motion": "O 69%, P 30%; bends PO₄ groups"}, {"frequency_cm-1": 542, "symmetry": "Ag", "allowed_in": "Raman", "gruneisen_parameter": 0.03, "slope_cm-1_per_GPa": 0.3, "kinetic_energy_and_motion": "O 71%, P 29%; bends PO₄ groups"}, {"frequency_cm-1": 576, "symmetry": "Bg", "allowed_in": "Raman", "gruneisen_parameter": 0.04, "slope_cm-1_per_GPa": 0.4, "kinetic_energy_and_motion": "O 62%, P 38%; bends PO₄ groups"}, {"frequency_cm-1": 579, "symmetry": "Au", "allowed_in": "infrared", "gruneisen_parameter": 0.04, "slope_cm-1_per_GPa": 0.5, "kinetic_energy_and_motion": "O 62%, P 34%; bends PO₄ groups"}, {"frequency_cm-1": 624, "symmetry": "Bu", "allowed_in": "infrared", "gruneisen_parameter": 0.33, "slope_cm-1_per_GPa": 3.9, "kinetic_energy_and_motion": "O 63%, P 32%; bends PO₄ groups"}, {"frequency_cm-1": 638, "symmetry": "Ag", "allowed_in": "Raman", "gruneisen_parameter": 0.48, "slope_cm-1_per_GPa": 5.9, "kinetic_energy_and_motion": "O 75%, P 25%; bends PO₄ groups"}, {"frequency_cm-1": 948, "symmetry": "Au", "allowed_in": "infrared", "gruneisen_parameter": 0.29, "slope_cm-1_per_GPa": 5.2, "kinetic_energy_and_motion": "O 59%, P 41%; stretches P–O antisymmetrically"}, {"frequency_cm-1": 962, "symmetry": "Bu", "allowed_in": "infrared", "gruneisen_parameter": 0.24, "slope_cm-1_per_GPa": 4.4, "kinetic_energy_and_motion": "O 69%, P 31%; stretches P–O antisymmetrically"}, {"frequency_cm-1": 966, "symmetry": "Bg", "allowed_in": "Raman", "gruneisen_parameter": 0.3, "slope_cm-1_per_GPa": 5.6, "kinetic_energy_and_motion": "O 63%, P 37%; stretches P–O antisymmetrically"}, {"frequency_cm-1": 987, "symmetry": "Ag", "allowed_in": "Raman", "gruneisen_parameter": 0.28, "slope_cm-1_per_GPa": 5.3, "kinetic_energy_and_motion": "O 71%, P 29%; stretches P–O antisymmetrically"}, {"frequency_cm-1": 1022, "symmetry": "Bu", "allowed_in": "infrared", "gruneisen_parameter": 0.14, "slope_cm-1_per_GPa": 2.8, "kinetic_energy_and_motion": "O 92%; stretches P–O"}, {"frequency_cm-1": 1042, "symmetry": "Ag", "allowed_in": "Raman", "gruneisen_parameter": 0.11, "slope_cm-1_per_GPa": 2.1, "kinetic_energy_and_motion": "O 92%; stretches P–O"}, {"frequency_cm-1": 1102, "symmetry": "Bu", "allowed_in": "infrared", "gruneisen_parameter": 0.2, "slope_cm-1_per_GPa": 4.2, "kinetic_energy_and_motion": "O 57%, P 43%; stretches P–O antisymmetrically"}, {"frequency_cm-1": 1191, "symmetry": "Ag", "allowed_in": "Raman", "gruneisen_parameter": 0.18, "slope_cm-1_per_GPa": 4.0, "kinetic_energy_and_motion": "O 58%, P 42%; stretches P–O antisymmetrically"}], "bulk_modulus_GPa": 53, "percent_change_of_axes_for_1_percent_of_volume": {"a": 0.64, "b": 0.08, "c": 0.26}}, "ground_state": {"method": "r²SCAN", "program": "our DFT code", "energy_above_hull_meV_per_atom": 0, "magnetic_order": "none"}, "repeats": [{"of": "the vibrations' shifts with pressure", "report": ["Where the record gives no value, any figure that this repeat has for it isn't a value either.", "The three cells' force constants were calculated again, by displacements in VASP with r²SCAN, which gives a Grüneisen parameter of 2.37 at 135 cm⁻¹ and 0.18 at 1189 cm⁻¹. At 135 cm⁻¹ the shift is too uneven on the two sides to count as a value, so no least Grüneisen parameter counts either. The strained cells and the bulk modulus are the first calculation's, and weren't repeated."]}], "notes_on_the_results": {"notes": ["Its harmonic spectrum, by frozen waves, has a mode of 36i cm⁻¹ at q = (1, 0, 1/2), so the crystal may distort at 0 K, and all of this is for the undistorted structure."]}, "run_times": {"this_property": ["Our DFT code, r²SCAN relaxation in a fixed cell, 7 runs (12 atoms, 240 k-points): from 5 s (2 steps) to 19 s (6 steps) on 16 vCPUs (AMD EPYC), summing to 86 s.", "Our DFT code, r²SCAN DFPT Γ-point phonons with their ground state, 3 runs (12 atoms, 48 k-points): 13 to 16 s each on 16 vCPUs (AMD EPYC), summing to 44 s.", "Together these used 35 vCPU-minutes."]}}